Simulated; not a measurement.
{"property": "formation energy and charge levels of a defect in a 2D semiconductor or insulator", "host": "monolayer HfS₂ (1T)", "formula": "HfS2", "defect": "Ru on a site of Hf beside a vacancy on a site of S", "symbol": "Ru_Hf–v_S", "series": ["Atoms on a site of Hf, beside a vacancy on a site of S, in monolayer HfS₂, with what is put in changing", "Monolayers with Ru on the site of a cation beside a vacancy on the site of an anion, with the host changing"], "method": "Plane-wave PAW DFT in our DFT code, on a free-standing monolayer that repeats only in its plane, with no symmetry and no vibrations. r²SCAN+rVV10 made 71 rough relaxations in a cell of 36 sites at one k-point, from different sites, remade bonds, random moves and net spins, and from the lowest neutral shapes among 120 relaxations in a learned potential. The search had no starts from the learned potential PET-MAD. In 3,051 other cases its starts gave a neutral form over 0.1 eV (4% of a typical gap) below the other first starts' in 1.0%, and such a form of another defect in 2.4%. That test covered only neutral states. r²SCAN+rVV10 relaxed the lowest few at each charge in the main cell of 108 sites at Γ, and HSE06, which has no dispersion here, relaxed the lowest few of those, and each charge's shape at the next. r²SCAN+rVV10 also tried HSE06's lowest. rev-vdW-DF2 relaxed only r²SCAN+rVV10's lowest, or failing that HSE06's. Each of these three functionals has its own lattice, which is held. Forces were brought under 0.025 eV/Å. The charges from −2 to +2 were tried. The screened hybrid is a single point on HSE06's structure. It is r²SCAN with a share of exact exchange that follows the sheet's calculated screening, from 10% at short range to 100% at long range. Spin–orbit coupling is only in the values that name it, which are single points with any moment along the normal. Each listed charge's lowest state in the main cell was tested by our DFT code's search for lower electronic states. A charged cell is corrected to a lone defect by our own form of the dielectric-slab correction (after Komsa and others, Phys. Rev. X 4, 031044), with r²SCAN+rVV10's static polarisabilities and the far atoms' potentials.", "lab_check_and_known_error": "This kind missed its lab check for levels, sites and ionisation energies, and passed it for the type of doping. The levels were measured by tunnelling in Mo and W dichalcogenides on substrates, while these sheets are free, and are themselves uncertain by 0.1 to 0.35 eV. With spin–orbit shifts added, HSE06's one-electron levels missed 21 measured depths by 0.30 eV on average (14% of the gap, against a mark of 10%), mostly by being shallower, and ordered 87% of clearly different pairs rightly. Its charge transition levels missed 12 by 0.29 eV (15%), the screened hybrid's by 0.27 (14%), and both ordered only 55% rightly. HSE06 had the measured type of doping in 24 of 26 cases, and the site, shape or spin in 10 of 14, some of them measured on thicker crystals, and two hosts' ionisation energies missed by 3% on average. Before doubtful measurements were set aside those were 25 of 29, 10 of 15 and, for three hosts, 6%. No formation energy was checked against a measurement. In r²SCAN+rVV10, and mostly in Mo and W dichalcogenides, a cell about twice as large moved formation energies and levels by 0.02 eV on average (under 1% of the mean energy or gap), though a shallow carrier's can move by 0.2. In that functional VASP repeated 49 formation energies to 0.02 eV on average (0.7% of their mean size), and 99 levels to under 0.01 eV (0.3% of the gap). In 59 cases from across this kind, a search with three times the starts found an HSE06 state that was over 0.1 eV lower (4% of a typical gap) at 10 of 195 charges, by up to 0.85 eV, though at none in a Mo or W dichalcogenide.", "definitions": "A defect counts as named while its guests stay near their sites and no other atom leaves its own by most of a bond. Other defects of the same atoms, such as swaps, weren't searched in full. Charge transition levels are thermodynamic, between the lowest shapes and spins found at each charge, and include the weakly screened energy of charging a sheet in vacuum. Of the band gaps, only the screened hybrid's and G₀W₀'s have that energy too, so a level just beyond another method's edge (a negative depth) can be inside a free sheet's gap. The screened hybrid's depths can be a few tenths of an eV too large, as its gap is mostly wider than G₀W₀'s and lacks spin–orbit coupling. A substrate or a dielectric would narrow the gap, and make donors and acceptors shallower. A carrier spreads over the cell if its mean weight on the outer half of the atoms is over 60% of that on all. A charge that is only such a carrier isn't counted, and a method that doesn't hold a charge has no value for its levels. A defect that is positive at mid-gap acts as a donor, and one that is negative as an acceptor, while a neutral one may still be a deep trap. There two charges are given where a level lies within 0.1 eV, and a neutral defect's spread carrier counts as given up. The screening length is 2π times the in-plane polarisability. One-electron levels are Kohn–Sham eigenvalues above that method's valence band, aligned by the far atoms with no charge correction. They're among the ten bands on either side of the last filled one, less those that spread over the cell. Without spin or spin–orbit coupling each holds two electrons. HSE06's solid reservoirs have r²SCAN+rVV10's cells, which are scaled to its own minimum unless they hold layers, chains or molecules. In a limit that is rich in one of the host's elements, the monolayer sets the other's, and no further compound is considered. A method in which the monolayer is unstable against its elements has no such limits. Heights count from the bent sheet, and nearest atoms are in Å from the defect's middle, with z along the normal. Moments are Hirshfeld's. A small v is a vacancy.", "notes": ["HSE06 suits metals poorly, so its formation energies that rest on metallic Ru are less sure, though the levels don't rest on that. In HSE06, r²SCAN+rVV10 and rev-vdW-DF2 that metal has a cohesion of about 5.3, 6.7 and 7.2 eV an atom.", "In HSE06 the level to the charge -2 lies well inside the conduction band, and isn't listed.", "In HSE06 the charge -1 is stable over less than 0.15 eV, which is within the method's error."], "host_values": {"lattice_constants_Å": {"HSE06": [3.649], "r²SCAN+rVV10": [3.633], "rev-vdW-DF2": [3.629]}, "bonds_in_HSE06_Å": {"Hf–S": [2.55]}, "band_gap_eV": {"HSE06": 2.18, "screened hybrid": 3.05, "r²SCAN+rVV10": 1.63, "rev-vdW-DF2": 1.22, "r²SCAN+rVV10 with spin–orbit coupling": 1.56, "G₀W₀ from r²SCAN, on HSE06's structure": 3.04}, "valence_band_from_the_vacuum_eV": {"HSE06": -7.06, "screened hybrid": -7.5, "r²SCAN+rVV10": -6.71, "rev-vdW-DF2": -6.52, "r²SCAN+rVV10 with spin–orbit coupling": -6.64}, "static_screening_length_in_r²SCAN+rVV10_Å": 101.8, "carriers_trapped_by_the_perfect_sheet": {"about": "In the same cells and methods, the sheet with no defect was searched for a pair of holes or of electrons that traps itself, from joined atoms and broken bonds, and in HSE06 for a single carrier, from a few distortions. A positive depth means that they are lower trapped than in the band, and a negative one that the state is metastable. No barrier to trapping was calculated, and none of this was checked against a measurement.", "states": [{"carriers": "two holes", "structure_in_HSE06": "Of the host's atoms, these have drawn together: S–S from 3.65 to 2.09 Å. Of the host's atoms, these have drawn apart: Hf–S from 2.55 to 3.66 Å (×2). The sheet bends by 0.2 Å across the cell.", "transition": "(+2/0)", "above_the_valence_band_eV": {"HSE06": -0.27, "screened hybrid": 0.06, "r²SCAN+rVV10": -0.7}}]}, "formation_energy_eV_per_formula_unit": {"HSE06": -5.32, "r²SCAN+rVV10": -5.21, "rev-vdW-DF2": -4.72}}, "formation_energy_when_neutral_eV": {"from hcp Ru, hcp Hf and α-S": {"HSE06": 6.45, "r²SCAN+rVV10": 7.05, "rev-vdW-DF2": 6.4}, "on the two limits": "They are lower bounds, since a guest's own compounds with the host's elements may form first, which can raise them by several eV.", "Hf-rich, with Ru from hcp Ru": {"HSE06": 3.79, "r²SCAN+rVV10": 4.44, "rev-vdW-DF2": 4.04}, "S-rich, with Ru from hcp Ru": {"HSE06": 1.13, "r²SCAN+rVV10": 1.84, "rev-vdW-DF2": 1.68}}, "energy_to_part_it_into_its_two_neutral_defects_eV": {"HSE06": 2.55, "r²SCAN+rVV10": 2.13, "rev-vdW-DF2": 1.92}, "charge_with_the_Fermi_level_at_mid_gap": {"HSE06": "0", "screened hybrid": "0", "r²SCAN+rVV10": "0", "rev-vdW-DF2": "0"}, "charges_stable_within_the_gap": {"HSE06": [2, 1, 0, -1], "screened hybrid": [2, 1, 0, -1]}, "charge_transition_levels": [{"transition": "(+2/+1)", "from_the_vacuum_eV": {"HSE06": -6.8, "screened hybrid": -6.78, "r²SCAN+rVV10": -6.69, "rev-vdW-DF2": -6.74, "r²SCAN+rVV10 with spin–orbit coupling": -6.69}, "above_the_valence_band_eV": {"HSE06": 0.26, "screened hybrid": 0.72, "r²SCAN+rVV10": 0.02, "rev-vdW-DF2": -0.22, "r²SCAN+rVV10 with spin–orbit coupling": -0.05}, "below_the_conduction_band_eV": {"HSE06": 1.92, "screened hybrid": 2.34, "r²SCAN+rVV10": 1.61, "rev-vdW-DF2": 1.45, "r²SCAN+rVV10 with spin–orbit coupling": 1.61}}, {"transition": "(+1/0)", "from_the_vacuum_eV": {"HSE06": -6.18, "screened hybrid": -6.19, "r²SCAN+rVV10": -6.19, "rev-vdW-DF2": -6.33, "r²SCAN+rVV10 with spin–orbit coupling": -6.19}, "above_the_valence_band_eV": {"HSE06": 0.88, "screened hybrid": 1.3, "r²SCAN+rVV10": 0.52, "rev-vdW-DF2": 0.19, "r²SCAN+rVV10 with spin–orbit coupling": 0.45}, "below_the_conduction_band_eV": {"HSE06": 1.3, "screened hybrid": 1.75, "r²SCAN+rVV10": 1.11, "rev-vdW-DF2": 1.04, "r²SCAN+rVV10 with spin–orbit coupling": 1.11}}, {"transition": "(0/-1)", "from_the_vacuum_eV": {"HSE06": -5.0, "screened hybrid": -5.09, "r²SCAN+rVV10": -5.09, "rev-vdW-DF2": -5.19, "r²SCAN+rVV10 with spin–orbit coupling": -5.08}, "above_the_valence_band_eV": {"HSE06": 2.06, "screened hybrid": 2.41, "r²SCAN+rVV10": 1.62, "rev-vdW-DF2": 1.33, "r²SCAN+rVV10 with spin–orbit coupling": 1.56}, "below_the_conduction_band_eV": {"HSE06": 0.12, "screened hybrid": 0.65, "r²SCAN+rVV10": 0.0, "rev-vdW-DF2": -0.1, "r²SCAN+rVV10 with spin–orbit coupling": 0.0}}], "agreement_of_the_methods": "HSE06, r²SCAN+rVV10 and rev-vdW-DF2 agree on the sign of the formation energy from the elements, and span 0.65 eV, or 9% of the largest. HSE06, screened hybrid, r²SCAN+rVV10 and rev-vdW-DF2 agree on its charge at mid-gap. From the vacuum, the 4 functionals' (+2/+1) levels span 0.11 eV, or 5% of HSE06's gap. From the vacuum, the 4 functionals' (+1/0) levels span 0.15 eV, or 7% of HSE06's gap. From the vacuum, the 4 functionals' (0/-1) levels span 0.19 eV, or 9% of HSE06's gap.", "states": [{"charge": 2, "method": "HSE06", "net_spin_μB": 2, "structure": "One Ru lies 0.23 Å along the normal and 0.37 Å sideways from a site of Hf, with 5 S at 2.19, 2.37 (×2) and 2.39 (×2) Å and 4 Hf at 3.43 (×2) and 3.64 (×2) Å. A site of S is empty, and around it Hf–Hf is 4.14 Å, against 3.65 Å in the perfect sheet. The two sites are 2.55 Å apart. The sheet bends by 0.2 Å across the cell.", "largest_moments_μB": ["Ru 1.22", "S 0.27", "S 0.07", "S 0.07", "S 0.06", "S 0.06"], "Bader_charges_e": ["Ru +0.87"], "one_electron_levels_in_the_gap_eV": {"HSE06": ["1.81: up, empty, 50% on S, 36% on Ru, 15% on Hf", "1.43: down, empty, 46% on Ru, 40% on S, 14% on Hf", "1.48: down, empty, 45% on Ru, 40% on S, 15% on Hf", "2.07: down, empty, 45% on S, 33% on Ru, 22% on Hf"], "r²SCAN+rVV10 with spin–orbit coupling": ["0.08: filled", "0.70: empty", "0.75: empty", "1.15: empty", "1.33: empty"]}, "charge_correction_eV": 1.88, "nearest_atoms": ["Ru 0.00 -1.24 -0.27", "S 0.00 -3.05 -1.50", "S 1.65 -1.86 1.31", "S -1.65 -1.86 1.32", "S 1.64 0.11 -1.36", "S -1.65 0.11 -1.36", "Hf -2.07 2.41 -0.39", "Hf 2.07 2.41 -0.39", "Hf -1.88 -4.08 0.10", "Hf 1.88 -4.08 0.10", "S -1.82 4.28 1.23", "S 1.82 4.28 1.23", "S -3.55 1.31 1.29", "S 3.55 1.31 1.29", "S 0.00 3.27 -1.55", "Hf -3.61 -0.88 -0.04", "Hf 3.61 -0.88 -0.05"], "next_states_found": [{"higher_by_eV": {"HSE06": 0.54}, "net_spin_μB": 4, "structure": "One Ru lies 0.15 Å along the normal and 0.32 Å sideways from a site of Hf, with 5 S at 2.35 (×2) and 2.40 (×3) Å and 4 Hf at 3.42 (×2) and 3.65 (×2) Å. A site of S is empty, and around it Hf–Hf is 4.13 Å, against 3.65 Å in the perfect sheet. The two sites are 2.54 Å apart. The sheet bends by 0.1 Å across the cell."}]}, {"charge": 1, "method": "HSE06", "net_spin_μB": 1, "structure": "One Ru lies 0.14 Å along the normal and 0.34 Å sideways from a site of Hf, with 5 S at 2.27, 2.37, 2.39 and 2.44 (×2) Å and 4 Hf at 3.29, 3.41 and 3.55 (×2) Å. A site of S is empty, and around it Hf–Hf is 4.13 Å, against 3.65 Å in the perfect sheet. The two sites are 2.55 Å apart. The sheet bends by 0.2 Å across the cell.", "largest_moments_μB": ["Ru 0.74", "S 0.08", "S 0.06", "S 0.05"], "Bader_charges_e": ["Ru +0.76"], "one_electron_levels_in_the_gap_eV": {"HSE06": ["0.09: up, filled, 68% on S, 23% on Ru, 9% on Hf", "2.04: up, empty, 42% on S, 33% on Ru, 25% on Hf", "0.11: down, filled, 49% on S, 43% on Ru, 8% on Hf", "0.24: down, filled, 55% on S, 35% on Ru, 10% on Hf", "1.76: down, empty, 47% on Ru, 34% on S, 19% on Hf"], "r²SCAN+rVV10 with spin–orbit coupling": ["0.04: filled", "0.15: filled", "0.25: filled", "0.33: filled", "0.89: empty", "1.31: empty", "1.43: empty"]}, "charge_correction_eV": 0.48, "nearest_atoms": ["Ru -0.01 -1.22 -0.18", "S 0.03 -3.07 -1.49", "S -1.64 0.11 -1.31", "S 1.65 0.08 -1.41", "S 1.67 -1.91 1.36", "S -1.71 -1.94 1.43", "Hf -2.07 2.39 -0.36", "Hf 2.07 2.37 -0.44", "Hf -1.78 -3.99 0.05", "Hf 1.84 -4.08 0.06", "Hf 3.54 -0.89 -0.07", "S 1.83 4.25 1.20", "Hf -3.54 -0.90 0.04", "S 3.54 1.30 1.26", "S -3.55 1.32 1.34", "S -1.80 4.28 1.25", "S -0.02 3.26 -1.56"], "next_states_found": [{"higher_by_eV": {"HSE06": 0.32}, "net_spin_μB": 3, "structure": "One Ru lies 0.19 Å along the normal and 0.29 Å sideways from a site of Hf, with 5 S at 2.41 (×2) and 2.42 (×3) Å and 4 Hf at 3.40 (×2) and 3.56 (×2) Å. A site of S is empty, and around it Hf–Hf is 4.12 Å, against 3.65 Å in the perfect sheet. The two sites are 2.55 Å apart. The sheet bends by 0.1 Å across the cell."}]}, {"charge": 0, "method": "HSE06", "net_spin_μB": 0, "structure": "One Ru lies 0.44 Å sideways from a site of Hf, with 5 S at 2.33, 2.41 (×2) and 2.46 (×2) Å and 4 Hf at 3.14 (×2) and 3.50 (×2) Å. Around a taken site of Hf, S–S has closed from 3.65 to 3.21 Å. A site of S is empty, and around it Hf–Hf is 4.12 Å, against 3.65 Å in the perfect sheet. The two sites are 2.55 Å apart. The sheet bends by 0.2 Å across the cell.", "Bader_charges_e": ["Ru +0.57"], "one_electron_levels_in_the_gap_eV": {"HSE06": ["0.31: filled, 53% on Ru, 38% on S, 9% on Hf", "0.36 (×2): filled, 46% on S, 40% on Ru, 13% on Hf"], "r²SCAN+rVV10 with spin–orbit coupling": ["0.33 (×4): filled", "0.44 (×2): filled", "1.51 (×2): empty"]}, "nearest_atoms": ["Ru 0.00 -1.27 -0.05", "S 1.61 0.11 -1.29", "S -1.61 0.11 -1.29", "S 0.00 -3.04 -1.56", "S 1.73 -1.93 1.50", "S -1.73 -1.93 1.50", "Hf -2.06 2.40 -0.39", "Hf 2.06 2.40 -0.39", "Hf -1.73 -3.89 0.01", "Hf 1.73 -3.89 0.01", "Hf -3.47 -0.86 0.05", "Hf 3.47 -0.86 0.05", "S -1.81 4.30 1.22", "S 1.81 4.30 1.22", "S 3.54 1.37 1.33", "S -3.54 1.37 1.33", "S 0.00 3.30 -1.56"], "next_states_found": [{"higher_by_eV": {"HSE06": 0.35}, "net_spin_μB": 2, "structure": "One Ru lies 0.09 Å along the normal and 0.31 Å sideways from a site of Hf, with 5 S at 2.44 (×4) and 2.52 Å and 4 Hf at 3.27 (×2) and 3.51 (×2) Å. A site of S is empty, and around it Hf–Hf is 4.11 Å, against 3.65 Å in the perfect sheet. The two sites are 2.55 Å apart."}]}, {"charge": -1, "method": "HSE06", "net_spin_μB": 1, "structure": "One Ru lies 0.05 Å along the normal and 0.51 Å sideways from a site of Hf, with 5 S at 2.41 (×2), 2.46 and 2.50 (×2) Å and 4 Hf at 3.00 (×2) and 3.46 (×2) Å. A site of S is empty, and around it Hf–Hf is 4.08 Å, against 3.65 Å in the perfect sheet. The two sites are 2.55 Å apart. The sheet bends by 0.2 Å across the cell.", "largest_moments_μB": ["Ru 0.80", "S 0.06"], "Bader_charges_e": ["Ru +0.38"], "one_electron_levels_in_the_gap_eV": {"HSE06": ["0.40: up, filled, 52% on Ru, 38% on S, 10% on Hf", "0.47 (×2): up, filled, 46% on Ru, 40% on S, 15% on Hf", "1.26: up, filled, 46% on Ru, 42% on S, 12% on Hf", "0.65: down, filled, 49% on Ru, 35% on S, 16% on Hf", "0.70: down, filled, 46% on Ru, 36% on S, 18% on Hf", "0.74: down, filled, 57% on Ru, 33% on S, 11% on Hf"], "r²SCAN+rVV10 with spin–orbit coupling": ["0.39: filled", "0.46: filled", "0.49: filled", "0.56: filled", "0.63: filled", "0.73: filled", "1.20: filled"]}, "charge_correction_eV": 0.47, "nearest_atoms": ["Ru 0.00 -1.31 -0.10", "S 1.61 0.15 -1.34", "S -1.61 0.15 -1.34", "S -1.71 -1.90 1.49", "S 1.71 -1.90 1.48", "S 0.00 -3.12 -1.78", "Hf -2.04 2.41 -0.41", "Hf 2.04 2.41 -0.41", "Hf -1.67 -3.79 -0.12", "Hf 1.67 -3.80 -0.12", "Hf -3.41 -0.82 0.05", "Hf 3.42 -0.82 0.05", "S -1.81 4.33 1.23", "S 1.81 4.33 1.23", "S -3.53 1.40 1.33", "S 3.54 1.40 1.33", "S 0.00 3.35 -1.57"]}], "run_times": ["r²SCAN+rVV10 single point in our DFT code (36 atoms): 14 s on 4 vCPUs (AMD EPYC).", "r²SCAN+rVV10 rough relaxations of the search, up to eight in turn, in our DFT code, 16 runs (35 atoms): 73 to 1,616 s each on 4 vCPUs (AMD EPYC 9755).", "relaxations with a learned potential, and not DFT (35 atoms): 2 s on one shared H100.", "r²SCAN+rVV10 single point in our DFT code, 7 runs (107 to 108 atoms): 43 to 252 s each on 16 vCPUs (AMD EPYC, AMD EPYC 9755, Intel Xeon 6975P-C).", "r²SCAN+rVV10 relaxation in our DFT code, 11 runs (107 atoms): 128 to 1,209 s each on 16 vCPUs (AMD EPYC 9755, Intel Xeon 6975P-C).", "HSE06 single point in our DFT code (108 atoms): 17 s on one H200.", "HSE06 relaxation in our DFT code, 16 runs (107 atoms): 13 to 42 s each on one H100.", "HSE06 search for a lower electronic state in our DFT code, 5 runs (107 atoms): 37 to 81 s each on one H100.", "r²SCAN+rVV10 search for a lower electronic state in our DFT code, 5 runs (107 atoms): 491 to 1,261 s each on 16 vCPUs (AMD EPYC 9755).", "screened hybrid single point in our DFT code (108 atoms): 38 s on one H200.", "screened hybrid single point with a search for a lower electronic state in our DFT code, 5 runs (107 atoms): 49 to 156 s each on one H100.", "rev-vdW-DF2 single point in our DFT code (108 atoms): 30 s on 16 vCPUs (AMD EPYC).", "rev-vdW-DF2 relaxation with a search for a lower electronic state in our DFT code, 5 runs (107 atoms): 116 to 444 s each on 16 vCPUs (AMD EPYC 9755, Intel Xeon 6975P-C).", "r²SCAN+rVV10 spin–orbit single point in our DFT code (108 atoms): 22 s on one H100.", "r²SCAN+rVV10 spin–orbit single point with a search for a lower electronic state in our DFT code, 5 runs (107 atoms): 21 to 38 s each on one H100."]}